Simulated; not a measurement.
{"formula": "Ba3MgRuIrO9", "space_group": "P-3m1", "property": "Mössbauer parameters", "of": {"nucleus": "193Ir"}, "method": {"name": "r²SCAN", "program": "dft", "known_error": "These runs use the DFT code's usual PAW data, as the ground state did."}, "notes": ["The hyperfine field rests on the calculated magnetic order, leaves out its orbital and dipolar parts, which can be as large, and isn't given as a value. It has hardly been tested at this nucleus, and may be several times off.", "Spin–orbit coupling is left out, which can move the gradients at and beside Ir. In our tests it moved some heavy elements' by next to nothing, and Bi's in Bi₂Se₃ by over half.", "The gradients are those of the magnetic state, whose order, uneven filling of the orbitals or slight distortion can give a site a gradient or an asymmetry that the structure's symmetry forbids.", "The gradient at Ir depends on how its open d shell is filled, which spin–orbit coupling, left out here, can change. In our tests on four salts of Fe with nearly degenerate d orbitals, the splittings were mostly 1.6 to 3 times too large.", "The remaining notes are on the crystal's structure and ground state.", "The magnetic orders were compared without spin–orbit coupling, which is strong on Ru and Ir, and can change which is lowest.", "r²SCAN can choose the wrong magnetic order, or give one to a crystal that really has none."], "caution": "The crystal's structure or ground state is in some doubt; see the notes after the results.", "values": {"sites": {"Ir": {"isomer_shift_mm_per_s": -0.08, "quadrupole_splitting_mm_per_s": -2.15, "Vzz_1e21_V_per_m2": -13.7, "asymmetry": 0.28, "Vzz_axis": "towards a neighbouring O", "contact_hyperfine_field_T": null}}}, "structure": {"cell": {"a": 5.773, "c": 14.212}, "sites": [["Ba", "2c", 0, 0, 0.2488], ["Ba", "2d", "1/3", "2/3", 0.0883], ["Ba", "2d", "1/3", "2/3", 0.41], ["Mg", "1a", 0, 0, 0], ["Mg", "1b", 0, 0, 0.5], ["Ru", "2d", "1/3", "2/3", 0.6531], ["Ir", "2d", "1/3", "2/3", 0.8448], ["O", "6i", 0.1717, 0.8283, 0.583], ["O", "6i", 0.1709, 0.8291, 0.9181], ["O", "6i", 0.484, 0.516, 0.7498]], "relaxed_in": "r²SCAN", "starting_structure": "a calculated one from the Materials Project"}, "ground_state": {"method": "r²SCAN", "program": "dft", "energy_above_hull_meV_per_atom": 3, "magnetic_order": "antiferromagnetic"}, "notes_on_the_results": {"notes": ["The parameters are for atoms at rest. Velocities are for the γ ray of 73 keV. The splitting has the sign of eQVzz, for the ground level's tabulated quadrupole moment Q of +751 mb (Stone, IAEA, INDC(NDS)-0833, 2021).", "At Ir the calculation gives a contact hyperfine field of size 56.2 T.", "By Löwdin's projections in the DFT code, Ir's d orbitals hold 6.83 electrons, and dxy + dx²−y² − (dxz + dyz)/2 − dz² is −0.25, with z along the axis of Vzz. These counts move charge from anions to cations, so they compare only between sites with like neighbours, and to about 0.03 electron. A positive imbalance makes Vzz more positive, but uneven p orbitals, which aren't counted, often outweigh it.", "The isomer shift is against Ir metal, from the density at the nucleus by a straight line that is fitted to the measured shifts of 7 sites. So few sites make the known error itself unsure, and five of them are complex ions, which we calculated in salts of our own choice.", "The remaining notes are on the crystal's structure and ground state.", "In its magnetic order, a distortion strains the crystal by up to 0.4% and shifts atoms by up to 0.02 Å, which is averaged out in the structure that is given.", "Without a U, the gap in r²SCAN of a compound with moments on an open d shell can be several times too narrow.", "We don't give the band gap with spin–orbit coupling, which is in doubt."]}, "run_times": {"this_property": ["r²SCAN single point with electric field gradients (60 atoms, 64 k-points, spin-polarised): 77 s on 16 vCPUs (Intel Xeon).", "r²SCAN single point (60 atoms, 64 k-points, spin-polarised): 3.5 min on 16 vCPUs (AMD EPYC).", "Together these used 77 vCPU-minutes."]}}